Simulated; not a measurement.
{"material": "amorphous SiO₂/largely crystalline HfO₂ with an oxide layer of 75% Th and 25% Ba", "family": "dipole layers between amorphous silica and largely crystalline hafnia", "design": {"dopant": "Th", "codopant": "Ba", "share": 25}, "added_cations_1e14_per_cm2": {"Ba": 1.81, "Th": 5.44}, "method": "Learned potentials made this structure. NEP89 quenched the two films, and PET-MAD relaxed them, and then, with every mass set to 25 u, melted the middle of the stack at 5000 K, held it at 3200 K for 4.5 ps, cooled it to 1400 K in 9 ps and then to 100 K, and relaxed it. r²SCAN at 500 eV (PAW, Γ point, dipole correction) then relaxed it for up to 12 steps, towards 0.12 eV/Å. Atoms tagged 0 stayed where the potentials put them, and those tagged 2 moved as one body. The undoped stacks' and crystalline oxides' values were calculated beforehand in the DFT code, with the same PAW files. A threshold shift is the vacuum step of a blank, which is the same stack with a layer of HfO₂, less this stack's.", "check_against_measurements": "This method missed its check: for six elements, differences between mean shifts were 0.32 V off, where 0.25 was allowed and predicting no change gives 0.44. That supports a large change's direction, and not its size. The other quantities are unchecked. No measured shift was compared for Ba. No measured shift was compared for Th.", "limits": "There is no silicon channel, gate metal or fixed charge, and the layer was put at the interface by hand. The potentials have no explicit long-range electrostatics. PET-MAD's energies favour large dipoles more than r²SCAN's do, so it probably exaggerates differences between layers. The slab's free faces can set its gap. The melt's height is fixed by an assumed volume for each oxide, which the added thickness mostly repeats.", "note": "This is one small glass. Its step scatters from glass to glass by 0.6 to 1.2 V, depending on the layer, so only the mean of many is a prediction. A state's shares are as the DFT code divides it among the atoms, and another division would give other shares.", "zero_of_the_shifts": "The blank only adds HfO₂ to HfO₂, which should shift nothing, yet its vacuum step lies 0.26 ± 0.05 V from that of the stack with no layer, for an unknown cause. So the zero of these shifts is unsure by about that much, and those from the blank were mostly more negative than the measured ones.", "threshold_shift_of_all_cells_V": {"mean": -0.793, "standard_error": 0.072, "cells": 128, "mean_from_the_stack_with_no_layer": -0.529}, "r2SCAN": {"vacuum_step_hafnia_less_silica_eV": 0.582, "slab_gap_eV": 3.211, "highest_filled_state_shares": {"Si": 0.0, "O": 0.94, "Hf": 0.06, "Th": 0.0, "Ba": 0.0}, "lowest_empty_state_shares": {"Si": 0.33, "O": 0.63, "Hf": 0.0, "Th": 0.01, "Ba": 0.03}, "threshold_shift_V": -2.603, "largest_force_left_eV_per_angstrom": 0.058, "dopants": {"Ba": {"effective_coordination_number": 5.46, "oxygen_bond_angstrom": 2.709, "share_of_its_oxygens_on_Si": 0.85, "share_of_its_oxygens_on_Hf": 0.15}, "Th": {"effective_coordination_number": 5.54, "oxygen_bond_angstrom": 2.337, "share_of_its_oxygens_on_Si": 0.46, "share_of_its_oxygens_on_Hf": 0.46}}, "Si_O_Si_bridges": 40, "oxygens_on_one_Si": 15, "O_O_bonds": 0}, "structure_from_the_learned_potentials": {"cell_angstrom": [10.5, 10.5, 30.0], "elements": "Si O O Si O O Si O O O O O O O O O O O Si Si O Si O O O O Si Si O O Si O O Si Si O Si O Si Si O O O O Si Si O O O O O O O Si Si O O O Si Si Si O O Si O O O Si O O O Si O Hf Hf O Hf O O O Hf O O Hf O O O O O O Hf Hf Hf O O O O Hf O Hf Hf O O Hf Hf O O Hf O Hf Hf O Hf O Hf O Hf O O O O O Hf O O Hf O O O Hf O O O O O O O O O O O Hf O Hf O O O O O Th O O Th O Th O O Th O Ba Th Ba O Th O O", "tags": "1101100101110010011011110110010001000101000001111001001000110110100010101112221221122122211212112222111212211222211211112211221211212112212211121111111111111111111111", "positions_angstrom": [[2.865, 9.641, 11.3], [3.52, 6.866, 9.814], [6.627, 9.704, 5.601], [3.904, 4.282, 15.382], [7.618, 6.21, 12.582], [6.718, 4.893, 7.794], [4.509, 2.993, 8.508], [5.868, 2.927, 9.394], [7.6, 8.615, 7.892], [4.882, 6.885, 16.778], [5.178, 6.028, 11.618], [7.125, 10.071, 10.183], [5.556, 5.339, 5.457], [1.045, 4.351, 6.118], [3.968, 9.923, 10.118], [8.348, 3.036, 8.458], [1.243, 9.675, 5.732], [7.285, 4.768, 10.415], [0.864, 5.989, 11.478], [0.204, 8.68, 6.508], [3.561, 8.249, 11.967], [7.196, 10.434, 11.802], [1.409, 9.454, 10.568], [0.701, 7.041, 10.237], [4.457, 6.346, 7.577], [5.479, 4.591, 15.196], [3.722, 6.738, 11.404], [7.862, 9.688, 6.677], [9.864, 2.401, 6.421], [0.52, 4.526, 10.691], [4.021, 10.445, 8.617], [7.293, 3.114, 6.009], [2.915, 6.08, 5.484], [1.362, 3.365, 9.994], [3.371, 5.82, 8.64], [4.822, 3.277, 6.928], [7.117, 3.914, 9.038], [5.851, 0.681, 12.281], [1.555, 5.878, 6.374], [6.816, 6.186, 11.223], [3.652, 4.265, 9.057], [3.831, 10.454, 5.497], [1.917, 5.953, 7.955], [3.85, 1.557, 8.707], [6.113, 4.17, 6.456], [3.436, 7.133, 16.113], [6.984, 7.373, 10.132], [10.453, 6.193, 12.748], [2.972, 0.125, 12.551], [1.891, 1.73, 6.35], [5.171, 9.845, 7.636], [9.33, 10.425, 17.026], [8.015, 0.734, 7.166], [0.844, 2.901, 6.854], [9.506, 0.77, 13.512], [9.223, 9.119, 5.999], [2.683, 10.059, 7.782], [0.941, 3.118, 8.468], [0.33, 8.546, 9.723], [7.733, 8.7, 9.543], [2.395, 0.167, 6.295], [2.474, 5.822, 11.883], [8.463, 0.901, 12.209], [8.362, 2.306, 6.987], [2.34, 2.53, 10.825], [4.749, 7.971, 5.578], [0.517, 7.113, 6.116], [4.431, 6.442, 5.963], [9.268, 8.721, 10.105], [0.293, 8.938, 8.115], [1.116, 0.588, 16.128], [5.069, 9.499, 6.036], [10.371, 8.565, 18.728], [6.251, 2.02, 20.412], [8.823, 7.28, 19.28], [3.635, 8.899, 22.723], [4.752, 7.151, 23.012], [6.117, 0.148, 24.484], [10.384, 3.607, 20.773], [3.633, 5.404, 22.724], [4.75, 0.15, 23.01], [3.345, 3.466, 14.083], [0.324, 1.642, 13.139], [7.416, 8.893, 24.113], [3.635, 1.902, 22.722], [7.818, 7.576, 17.46], [8.885, 5.397, 22.724], [6.161, 1.894, 22.526], [8.56, 0.144, 24.535], [2.054, 7.462, 16.93], [0.69, 9.241, 17.042], [2.167, 8.898, 24.117], [1.125, 5.691, 20.367], [3.311, 3.652, 24.536], [5.457, 4.838, 18.579], [7.914, 5.368, 18.952], [8.56, 3.642, 24.534], [4.75, 3.653, 23.01], [8.564, 7.146, 24.541], [7.412, 1.893, 24.11], [9.927, 1.945, 16.605], [2.592, 1.981, 19.251], [2.184, 7.313, 20.397], [2.164, 1.9, 24.112], [8.858, 3.431, 19.209], [0.868, 3.65, 24.486], [8.886, 8.893, 22.723], [1.122, 8.973, 20.352], [9.798, 9.712, 13.767], [10.004, 7.145, 23.015], [10.0, 3.645, 23.011], [0.915, 8.889, 22.533], [7.415, 5.394, 24.113], [2.111, 9.724, 18.478], [6.066, 8.677, 20.448], [3.316, 7.152, 24.543], [0.939, 1.732, 20.382], [8.727, 3.536, 17.151], [5.202, 0.148, 20.894], [7.794, 9.192, 19.504], [6.163, 8.892, 22.529], [6.123, 7.146, 24.486], [3.862, 3.534, 18.724], [2.412, 0.039, 20.85], [6.118, 3.648, 24.484], [2.164, 5.401, 24.116], [10.425, 5.758, 18.613], [0.911, 1.894, 22.528], [7.751, 1.713, 19.139], [3.687, 0.217, 19.298], [6.162, 5.396, 22.528], [10.15, 7.19, 20.905], [0.912, 5.394, 22.53], [0.594, 3.381, 15.665], [3.583, 3.44, 16.731], [3.31, 0.152, 24.534], [8.884, 1.893, 22.72], [7.403, 7.07, 20.688], [0.873, 7.145, 24.491], [0.869, 0.15, 24.485], [8.806, 5.736, 15.311], [6.295, 5.354, 20.406], [4.212, 0.704, 14.962], [10.0, 0.144, 23.011], [10.321, 7.817, 15.817], [8.872, 1.586, 14.793], [5.221, 9.372, 18.676], [4.889, 3.613, 20.805], [2.931, 5.637, 15.492], [8.682, 7.839, 14.143], [6.897, 9.002, 15.29], [10.426, 2.135, 18.622], [0.415, 5.64, 16.429], [4.963, 7.042, 20.859], [6.765, 5.608, 16.822], [3.6, 8.206, 14.915], [7.464, 3.668, 20.745], [5.042, 9.54, 13.938], [10.313, 0.15, 20.858], [4.673, 2.87, 12.027], [2.192, 1.544, 14.468], [9.01, 3.973, 13.384], [2.406, 4.675, 19.319], [7.234, 9.844, 17.457], [7.192, 9.03, 12.613], [5.039, 1.755, 18.792]]}, "structure_after_r2SCAN": {"cell_angstrom": [10.5, 10.5, 30.0], "elements": "Si O O Si O O Si O O O O O O O O O O O Si Si O Si O O O O Si Si O O Si O O Si Si O Si O Si Si O O O O Si Si O O O O O O O Si Si O O O Si Si Si O O Si O O O Si O O O Si O Hf Hf O Hf O O O Hf O O Hf O O O O O O Hf Hf Hf O O O O Hf O Hf Hf O O Hf Hf O O Hf O Hf Hf O Hf O Hf O Hf O O O O O Hf O O Hf O O O Hf O O O O O O O O O O O Hf O Hf O O O O O Th O O Th O Th O O Th O Ba Th Ba O Th O O", "tags": "1101100101110010011011110110010001000101000001111001001000110110100010101112221221122122211212112222111212211222211211112211221211212112212211121111111111111111111111", "positions_angstrom": [[2.759, 9.613, 11.248], [3.486, 6.908, 9.773], [6.627, 9.704, 5.601], [3.528, 4.199, 15.058], [7.515, 6.214, 12.56], [6.718, 4.893, 7.794], [4.509, 2.993, 8.508], [5.874, 2.918, 9.37], [7.6, 8.615, 7.892], [4.622, 6.593, 16.501], [5.109, 6.014, 11.551], [6.893, 9.998, 10.054], [5.556, 5.339, 5.457], [1.045, 4.351, 6.118], [3.891, 9.884, 10.096], [8.348, 3.036, 8.458], [1.243, 9.675, 5.732], [7.264, 4.749, 10.423], [0.792, 5.931, 11.464], [0.204, 8.68, 6.508], [3.452, 8.227, 11.932], [6.92, 10.398, 11.659], [1.317, 9.425, 10.523], [0.577, 7.002, 10.232], [4.457, 6.346, 7.577], [5.12, 4.336, 14.796], [3.652, 6.731, 11.36], [7.862, 9.688, 6.677], [9.864, 2.401, 6.421], [0.462, 4.473, 10.665], [4.021, 10.445, 8.617], [7.293, 3.114, 6.009], [2.915, 6.08, 5.484], [1.326, 3.305, 10.017], [3.371, 5.82, 8.64], [4.822, 3.277, 6.928], [7.117, 3.914, 9.038], [5.63, 0.726, 12.134], [1.555, 5.878, 6.374], [6.748, 6.172, 11.189], [3.652, 4.265, 9.057], [3.831, 10.454, 5.497], [1.917, 5.953, 7.955], [3.85, 1.557, 8.707], [6.113, 4.17, 6.456], [3.188, 7.022, 15.908], [6.943, 7.308, 10.059], [10.407, 6.059, 12.75], [2.781, 0.078, 12.502], [1.891, 1.73, 6.35], [5.171, 9.845, 7.636], [8.941, 10.18, 16.679], [8.015, 0.734, 7.166], [0.844, 2.901, 6.854], [9.278, 0.644, 13.195], [9.223, 9.119, 5.999], [2.683, 10.059, 7.782], [0.941, 3.118, 8.468], [0.238, 8.512, 9.718], [7.649, 8.672, 9.524], [2.395, 0.167, 6.295], [2.42, 5.786, 11.793], [8.253, 0.811, 11.9], [8.362, 2.306, 6.987], [2.361, 2.509, 10.805], [4.749, 7.971, 5.578], [0.517, 7.113, 6.116], [4.431, 6.442, 5.963], [9.179, 8.752, 10.076], [0.293, 8.938, 8.115], [0.752, 0.434, 15.902], [5.069, 9.499, 6.036], [9.927, 8.303, 18.414], [5.746, 1.698, 20.118], [8.385, 6.988, 18.951], [3.125, 8.562, 22.404], [4.242, 6.813, 22.693], [5.607, -0.19, 24.166], [9.89, 3.281, 20.456], [3.123, 5.067, 22.405], [4.24, -0.188, 22.691], [2.866, 3.45, 13.765], [0.092, 1.53, 12.857], [6.906, 8.556, 23.794], [3.125, 1.564, 22.403], [7.458, 7.324, 17.109], [8.375, 5.059, 22.405], [5.651, 1.556, 22.207], [8.05, -0.194, 24.216], [1.803, 7.258, 16.75], [0.298, 9.091, 16.791], [1.657, 8.56, 23.798], [0.651, 5.378, 20.053], [2.801, 3.314, 24.217], [5.053, 4.487, 18.248], [7.515, 5.041, 18.652], [8.05, 3.305, 24.215], [4.24, 3.315, 22.691], [8.055, 6.808, 24.222], [6.902, 1.555, 23.792], [9.52, 1.722, 16.294], [2.139, 1.703, 18.95], [1.701, 6.994, 20.104], [1.654, 1.562, 23.793], [8.363, 3.07, 18.915], [0.358, 3.313, 24.167], [8.377, 8.556, 22.404], [0.659, 8.662, 20.066], [9.532, 9.58, 13.464], [9.494, 6.808, 22.696], [9.49, 3.307, 22.692], [0.406, 8.551, 22.214], [6.905, 5.057, 23.794], [1.667, 9.476, 18.221], [5.569, 8.324, 20.145], [2.806, 6.815, 24.224], [0.471, 1.411, 20.08], [8.112, 3.106, 16.867], [4.711, -0.169, 20.587], [7.334, 8.879, 19.275], [5.653, 8.554, 22.21], [5.613, 6.808, 24.167], [3.405, 3.256, 18.396], [1.94, -0.254, 20.569], [5.608, 3.311, 24.165], [1.654, 5.063, 23.797], [10.005, 5.522, 18.292], [0.401, 1.556, 22.209], [7.273, 1.307, 18.882], [3.232, -0.06, 19.021], [5.652, 5.058, 22.209], [9.665, 6.867, 20.585], [0.403, 5.056, 22.211], [0.185, 3.208, 15.42], [3.118, 3.334, 16.374], [2.801, -0.186, 24.216], [8.374, 1.555, 22.401], [6.915, 6.738, 20.334], [0.363, 6.807, 24.172], [0.359, -0.188, 24.166], [8.554, 5.552, 15.187], [5.823, 5.034, 20.089], [3.97, 0.809, 14.837], [9.491, -0.193, 22.692], [10.129, 7.667, 15.504], [8.572, 1.425, 14.454], [4.769, 9.08, 18.386], [4.381, 3.289, 20.468], [2.661, 5.607, 15.124], [8.335, 7.84, 14.166], [6.546, 9.042, 15.161], [9.957, 1.843, 18.318], [0.219, 5.515, 16.174], [4.474, 6.69, 20.531], [6.486, 5.269, 16.539], [3.373, 8.229, 14.852], [6.972, 3.322, 20.425], [4.778, 9.617, 13.845], [9.833, -0.165, 20.525], [4.686, 3.03, 12.145], [1.89, 1.502, 14.326], [8.978, 3.893, 13.218], [1.93, 4.397, 18.943], [6.826, 9.738, 17.344], [6.867, 9.009, 12.498], [4.588, 1.454, 18.449]]}, "run_times": ["melt and quench of 2 cells with the learned potential PET-MAD, 64 runs (166 atoms): 2,287 to 4,981 s each on 4 vCPUs (AMD EPYC, Intel Xeon).", "r²SCAN relaxation, 128 runs (166 atoms): 161 to 1,592 s each on 16 vCPUs (AMD EPYC, Intel Xeon).", "HSE06 single point, 4 runs (166 atoms): 442 to 631 s each on 16 vCPUs (AMD EPYC)."]}